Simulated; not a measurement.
{"formula": "BaRhAuSb2", "space_group": "P4/nmm", "property": "band gap", "method": {"name": "HSE06, without phonons or spin–orbit coupling, but for the values that name the coupling", "program": "dft", "known_error": "In our tests HSE06 closed several narrow gaps, of up to 0.3 eV, and an optical one of 0.75 eV. A zero can also be false where the real crystal has a lower symmetry."}, "structure": {"origin_choice": 2, "cell": {"a": 4.777, "c": 10.644}, "sites": [["Ba", "2c", 0.25, 0.25, 0.2466], ["Rh", "2c", 0.25, 0.25, 0.6085], ["Au", "2a", 0.75, 0.25, 0], ["Sb", "2b", 0.75, 0.25, 0.5], ["Sb", "2c", 0.25, 0.25, 0.8544]], "relaxed_in": "r²SCAN+rVV10", "starting_structure": "a calculated one from the Open Quantum Materials Database"}, "values": {"band_gap_eV": 0.0, "band_gap_with_spin_orbit_eV": 0.0}, "ground_state": {"method": "r²SCAN+rVV10", "program": "dft", "energy_above_hull_meV_per_atom": 71, "band_gap_eV": 0.0, "band_gap_with_spin_orbit_eV": 0.0, "magnetic_order": "none"}, "notes_on_the_results": {"notes": ["When HSE06 is made self-consistent with spin–orbit coupling, there is still no gap.", "The remaining notes are on the crystal's structure and ground state.", "The crystal's relaxation began in space group P2_1/m with 10 atoms in the primitive cell, and ended within 0.03 Å of the higher symmetry of space group P4/nmm."]}, "run_times": {"this_property": ["HSE06 single point with band energies (10 atoms, 64 k-points, bands at 7 k-points): 44 s on 16 vCPUs (Intel Xeon).", "r²SCAN+SOC single point with band energies (10 atoms, 120 k-points, with a search for the band edges over many further k-points): 47 s on 16 vCPUs (Intel Xeon).", "HSE06+SOC single point with band energies (10 atoms, 64 k-points, bands at 1 k-point): 1.7 min on 32 vCPUs (AMD EPYC).", "r²SCAN single point (10 atoms, 40 k-points): 3 s on 4 vCPUs (AMD EPYC).", "r²SCAN single point (10 atoms, 384 k-points): 15 s on 16 vCPUs (Intel Xeon).", "r²SCAN single point with band energies (10 atoms, 196 k-points, bands at 282 k-points): 19 s on 16 vCPUs (Intel Xeon).", "Together these used 89 vCPU-minutes."]}}